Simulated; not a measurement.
{"formula": "Sr4Mg3Al5", "space_group": "P6_3/mmc", "property": "optical response and colour of a metal", "method": {"name": "r²SCAN", "program": "dft", "known_error": "In our tests on 21 metals, its reflectance near 633 nm missed the measured one by 4 percentage points in the median, but by 19 to 28 in copper, TiN and AuAl₂, and in an earlier test by 38 in VN."}, "notes": ["The spectrum is that of independent particles, without local fields or spin–orbit coupling. The free electrons' damping isn't calculated, but taken as 0.1 eV. The transitions between bands are smeared by 0.1 eV, and their lifetimes, which would smooth peaks and dips, are left out.", "A reflectance is a flat surface's at normal incidence, and the colour is that of its mirror reflection in daylight. They and ε are means over polarisations. The film is free-standing and has that mean ε, and the sunlight is AM1.5G. The sphere is far smaller than the wavelength, and a value for a range is a mean over photon energy.", "The lowest plasmon is taken as the first energy at which ε₁ rises through zero with an ε₂ under 2, or under 5 if that zero is sharp. The strongest peak of energy loss can lie far higher. Over 8 eV ε₁ often grazes zero, so the plasmon can be many eV wide, and another zero could have counted. Its energy hasn't been tested against measurement."], "structure": {"cell": {"a": 6.054, "c": 19.863}, "sites": [["Sr", "4e", 0, 0, 0.1021], ["Sr", "4f", "1/3", "2/3", 0.1615], ["Mg", "6g", 0.5, 0, 0], ["Al", "4f", "1/3", "2/3", 0.6419], ["Al", "6h", 0.8356, 0.6712, 0.25]], "relaxed_in": "r²SCAN", "starting_structure": "a calculated one from the Materials Project"}, "values": {"unscreened_plasma_energy_of_free_electrons_eV": 2.9, "least_unscreened_plasma_energy_over_polarisations_eV": 2.28, "polarisation_of_plasmon_and_onset": "across c", "lowest_plasmon_eV": 11.2, "interband_onset_eV": null, "reflectance_percent": {"450 nm": 61, "550 nm": 64, "633 nm": 63, "650 nm": 63}, "permittivity_at_633_nm": {"ε1": -9.5, "ε2": 20}, "interband_ε2": {"0.5 eV": 63, "0.75 eV": 49, "1 eV": 47, "1.25 eV": 39, "1.5 eV": 30, "2 eV": 20, "3 eV": 11, "5 eV": 3.3}, "plasmonic_quality_−ε1/ε2_at_633_nm": 0.48, "colour_CIELAB": {"L*": 84, "a*": -1, "b*": 3, "C*": 3}, "sunlight_absorbed_by_an_opaque_piece_percent": 34, "daylight_through_a_10_nm_film_percent": 25, "width_of_hyperbolic_range_eV": 0.0, "absorption_of_a_small_sphere_in_water_um2_per_um3": {"400 to 700 nm": 18, "700 to 1350 nm": 4.2}, "mean_interband_ε2_from_800_to_2500_nm": 44}, "ground_state": {"method": "r²SCAN", "program": "dft", "energy_above_hull_meV_per_atom": 14, "magnetic_order": "none"}, "notes_on_the_results": {"notes": ["The free electrons' plasma energy is 2.90 eV (3.2 across c and 2.3 along c). The plasmon is given for light polarised across c, where the crystal conducts best. With the transitions between bands, the lowest plasmon lies at 11.20 eV, where that polarisation's ε₁ rises through zero and ε₂, with the free electrons' part, is 0.19.", "For light polarised across c, the ε₂ of the transitions between bands is already over 1 at 0.3 eV, the lowest energy that is looked at, so no onset is given. A clear window, in which it stays under 1 just above the plasmon, is looked for only where the plasmon lies under 5 eV.", "At 633 nm, by axis, ε is −5.8 + 17i across c and −17 + 27i along c. Depending on the polarisation, it reflects 59% across c and 72% along c, a contrast of 13 points.", "The absorption of a small sphere of it in water has no strong, clear peak between 0.5 and 5 eV, but rises to 164 μm² per μm³ by 5 eV. The sphere's plasmon needs ε₁ near −3.5 and a small ε₂.", "From 0.41 eV to 1.28 eV, ε₁ is negative for one polarisation and positive for another. But to count as hyperbolic it has to be larger in size than ε₂ in both, and no such range is 0.05 eV wide. Within that stretch it comes nearest at 0.57 eV, where ε is −33 + 62i across c and 22 + 42i along c."]}, "run_times": {"this_property": ["r²SCAN single point with independent-particle optics (24 atoms, 147 k-points, 303 bands, k·p interpolation between the k-points): 63 s on 16 vCPUs (AMD EPYC)."]}}